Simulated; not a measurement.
{"guest": "Ge", "face": "Mo₃Si(110)", "about": "Ge in place of Mo, from the face inwards. That bears on whether it gathers at the face of a growing film of Mo3Si, or is buried in it. The face was cut from the crystal with a = 4.89 Å, with Si outermost.", "method": "Plane-wave PAW DFT in VASP 6.6.1, with its usual datasets at 450 eV. rev-vdW-DF2 made the structures, from the proposals of the learned potential PET-MAD. RPBE, BEEF-vdW and r²SCAN+rVV10 are single points on those, with all lengths scaled to each one's own lattice. The face is an ideal one, in a small cell with no other defect, and energies are electronic unless they say otherwise. The slab is Mo36Si16, 10.1 Å thick with its lowest 16 atoms held, in a cell of 0.68 nm² by 23.9 Å. Its k-mesh is 3×3 for structures and 4×4 shifted for energies, which are extrapolated from a Gaussian smearing of 0.2 eV, and have a dipole correction. The slab's runs have no spin, and each state was tested for a magnet from one start in rev-vdW-DF2. Against rev-vdW-DF2's, lengths are +0.8% in RPBE, +0.4% in BEEF-vdW, -0.2% in r²SCAN+rVV10. The guest is counted from solid Ge, and the atom that it replaces from solid Mo, which needn't be in equilibrium with this compound.", "search": "One Mo atom was replaced in each of 4 of its planes. At each site, PET-MAD relaxed 32 starts up to 1.5 Å off the site, and DFT the lowest one or two that stayed within 2.4 Å of it and left the other atoms on theirs. Any structure in which whole planes of the film had slid was set aside, even if lower, since these values are for the unfaulted film. The guest may be lower between the atoms, on top of the face, or where a neighbour has filled the site, none of which is sought here, and nor is any barrier.", "known_errors": ["Our check against measurements, mostly quoted ones, had only lone atoms in pure metals, with no halogen and only two on a lattice site. It added the interstitials' zero-point energies. For the deepest H's energy against the enthalpy of solution in the bulk, in 14 cases (H), rev-vdW-DF2 was off by a mean 0.11 eV (24% of their mean size), and by 21% in the changes between them, which met our mark. The first figure is 42% in RPBE, 52% in BEEF-vdW and 23% in r²SCAN+rVV10. For the face's state against the deepest, beside the enthalpy of segregation, in 15 cases (C, S, Si and H), rev-vdW-DF2 was off by a mean 0.29 eV (23% of their mean size), and by 56% in the changes between them, which missed our mark. The first figure is 25% in RPBE, 25% in BEEF-vdW and 30% in r²SCAN+rVV10. Those on a lattice site were off by 0.70 eV (50%) and 0.75 eV (79%), against measurements that we had marked beforehand as weak.", "In random samples, the differences between a case's states and tops moved by a mean 0.01 eV (1% of their mean size) and at most 0.10 eV, in 174 cases, with two more k-points each way in rev-vdW-DF2. Lone atoms' formation energies then moved by a mean 0.01 eV (1% of their mean size) and at most 0.14 eV, in 171 cases. The Bader charges' grid wasn't tested.", "Our DFT code, a second code with its own datasets, differed on the energies between states and tops by a mean 0.02 eV (1% of their mean size) and at most 0.14 eV, in 122 cases, and in r²SCAN+rVV10 by a mean 0.02 eV (1% of their mean size) and at most 0.15 eV, in 122 cases. It didn't repeat the formation energies.", "On lattice sites, a larger slab moved those differences in rev-vdW-DF2 by a mean 0.11 eV (13% of their mean size) and at most 0.53 eV, in 18 cases, and the formation energies by a mean 0.09 eV (5% of their mean size) and at most 0.59 eV, in 20 cases.", "Between the atoms, a larger slab moved those differences in rev-vdW-DF2 by a mean 0.08 eV (4% of their mean size) and at most 0.37 eV, in 9 cases, and the formation energies by a mean 0.05 eV (4% of their mean size) and at most 0.20 eV, in 9 cases.", "With three times the starts, on the same potential, 1 of 119 states and 1 of 15 tops were new or over 0.05 eV lower."], "sites": [{"site_under_the_outermost_atoms_Å": 0.6, "the_guest_lies": "in the site", "formation_energy_eV": {"rev-vdW-DF2": 0.94, "RPBE": 1.06, "BEEF-vdW": 1.04, "r²SCAN+rVV10": 1.24, "range": "0.30 eV, 28% of their mean size", "signs": "agree"}, "energy_over_that_at_4.1_Å_eV": {"rev-vdW-DF2": -0.74, "RPBE": -0.63, "BEEF-vdW": -0.69, "r²SCAN+rVV10": -0.59, "range": "0.15 eV, 23% of their mean size", "signs": "agree"}, "in_rev-vdW-DF2": {"move_off_the_site_Å": 0.28, "height_over_the_clean_face's_outermost_atoms_Å": -0.41, "nearest_neighbours_Å": {"Si": [2.62, 2.62, 2.9, 3.02], "Mo": [2.68, 2.85, 2.85, 3.15, 3.15]}, "bader_charge_e": -0.02, "largest_move_of_a_film_atom_Å": 0.17, "it_and_its_neighbours_Å": "Ge 0.00 0.00 -0.41; Si -1.05 -2.36 0.01; Si 1.88 1.78 0.01; Mo -1.56 1.11 -2.29; Mo 1.18 -2.33 -1.54; Mo 2.60 -0.34 -1.54; Si 0.45 -0.31 -3.26; Si -2.43 1.72 0.07; Mo -1.74 -1.74 -2.38; Mo 1.07 2.22 -2.38"}}, {"site_under_the_outermost_atoms_Å": 1.5, "the_guest_lies": "beside or over the vacancy, rather than in it", "formation_energy_eV": {"rev-vdW-DF2": 0.65, "RPBE": 0.73, "BEEF-vdW": 0.76, "r²SCAN+rVV10": 0.78, "range": "0.13 eV, 18% of their mean size", "signs": "agree"}, "energy_over_that_at_4.1_Å_eV": {"rev-vdW-DF2": -1.03, "RPBE": -0.96, "BEEF-vdW": -0.97, "r²SCAN+rVV10": -1.04, "range": "0.08 eV, 8% of their mean size", "signs": "agree"}, "in_rev-vdW-DF2": {"move_off_the_site_Å": 1.1, "height_over_the_clean_face's_outermost_atoms_Å": -0.43, "nearest_neighbours_Å": {"Si": [2.42, 2.42], "Mo": [2.58, 2.58, 2.82, 2.82]}, "bader_charge_e": -0.31, "largest_move_of_a_film_atom_Å": 0.2, "it_and_its_neighbours_Å": "Ge 0.00 0.00 -0.43; Si -0.84 2.21 0.07; Si 0.84 -2.21 0.07; Mo 1.33 1.90 -1.55; Mo -1.33 -1.90 -1.55; Mo 2.78 -0.47 -0.58; Mo -2.78 0.47 -0.58"}}, {"site_under_the_outermost_atoms_Å": 2.4, "the_guest_lies": "in the site", "formation_energy_eV": {"rev-vdW-DF2": 1.71, "RPBE": 1.74, "BEEF-vdW": 1.77, "r²SCAN+rVV10": 1.85, "range": "0.14 eV, 8% of their mean size", "signs": "agree"}, "energy_over_that_at_4.1_Å_eV": {"rev-vdW-DF2": 0.02, "RPBE": 0.05, "BEEF-vdW": 0.04, "r²SCAN+rVV10": 0.03, "range": "0.03 eV, of values near zero", "signs": "too near zero to tell"}, "in_rev-vdW-DF2": {"move_off_the_site_Å": 0.18, "height_over_the_clean_face's_outermost_atoms_Å": -2.51, "nearest_neighbours_Å": {"Mo": [2.46, 2.46, 2.82, 2.82, 2.83, 2.83], "Si": [2.56, 2.56, 2.82, 2.82]}, "bader_charge_e": -0.21, "largest_move_of_a_film_atom_Å": 0.15, "it_and_its_neighbours_Å": "Ge 0.00 0.00 -2.51; Mo 1.29 -0.91 -0.62; Mo -1.58 1.12 -4.04; Si -0.80 0.57 -0.15; Si 1.99 -1.41 -3.27; Si -2.36 -1.37 -3.23; Si 0.50 2.68 -3.23; Mo -0.30 -2.80 -2.38; Mo 2.55 1.21 -2.38; Mo -0.19 -1.38 -4.97; Mo 1.24 0.64 -4.97"}}, {"site_under_the_outermost_atoms_Å": 4.1, "the_guest_lies": "in the site", "formation_energy_eV": {"rev-vdW-DF2": 1.69, "RPBE": 1.69, "BEEF-vdW": 1.73, "r²SCAN+rVV10": 1.82, "range": "0.13 eV, 8% of their mean size", "signs": "agree"}, "in_rev-vdW-DF2": {"move_off_the_site_Å": 0.03, "height_over_the_clean_face's_outermost_atoms_Å": -4.09, "nearest_neighbours_Å": {"Mo": [2.41, 2.45], "Si": [2.74, 2.75, 2.79, 2.8]}, "bader_charge_e": -0.13, "largest_move_of_a_film_atom_Å": 0.08, "it_and_its_neighbours_Å": "Ge 0.00 0.00 -4.09; Mo -1.41 0.99 -5.77; Mo 1.44 -1.03 -2.40; Si 2.09 1.55 -3.22; Si -0.77 -2.49 -3.22; Si 0.68 -0.49 -6.75; Si -2.18 1.53 -3.22"}}], "run_times": ["rev-vdW-DF2 single points on a crystal at several volumes in VASP, 3 runs (1 to 8 atoms): 353 to 756 s each on 16 vCPUs (AMD EPYC).", "RPBE single points on a crystal at several volumes in VASP, 3 runs (1 to 8 atoms): 25 to 120 s each on 16 vCPUs (AMD EPYC).", "BEEF-vdW single points on a crystal at several volumes in VASP, 3 runs (1 to 8 atoms): 414 to 517 s each on 16 vCPUs (AMD EPYC, Intel Xeon).", "r²SCAN+rVV10 single points on a crystal at several volumes in VASP, 3 runs (1 to 8 atoms): 94 to 455 s each on 16 vCPUs (AMD EPYC).", "a search with the learned potential PET-MAD, 5 runs (52 atoms): 39 to 75 s each on 16 vCPUs (AMD EPYC).", "rev-vdW-DF2 relaxation of a slab in VASP, with the learned potential PET-MAD choosing the steps, 7 runs (52 atoms): 652 to 1,280 s each on 16 vCPUs (AMD EPYC).", "rev-vdW-DF2 single point on a slab in VASP, with Bader's charges by critic2, 5 runs (52 atoms): 594 to 954 s each on 16 vCPUs (AMD EPYC, Intel Xeon).", "RPBE, BEEF-vdW and r²SCAN+rVV10 single points on a slab in VASP, 5 runs (52 atoms): 1,780 to 3,807 s each on 16 vCPUs (AMD EPYC, Intel Xeon).", "rev-vdW-DF2 test for spin in VASP, 5 runs (52 atoms): 1,137 to 2,732 s each on 16 vCPUs (AMD EPYC, Intel Xeon)."]}